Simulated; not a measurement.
{"formula": "K3PtP2", "space_group": "C2/c", "property": "plasma frequency and Fermi velocity", "method": {"name": "r²SCAN+rVV10", "program": "The DFT code and BoltzTraP2 26.3.1", "known_error": "In our tests on 28 metals, its plasma frequencies missed the measured ones by 13% in the median and were mostly too high, most of all in the magnets Fe and FeSn, at 1.7 and 2.6 times the measured."}, "caution": "Some of these results are doubtful; see the notes after them.", "structure": {"cell": {"a": 9.855, "b": 9.607, "c": 7.198, "beta": 89.32}, "sites": [["K", "4e", 0, 0.1147, 0.25], ["K", "8f", 0.1754, 0.4384, 0.4876], ["Pt", "4e", 0, 0.7699, 0.25], ["P", "8f", 0.2147, 0.236, 0.8575]], "relaxed_in": "r²SCAN+rVV10", "starting_structure": "a calculated one from the Alexandria database"}, "values": {"plasma_frequency_eV": null, "rms_fermi_velocity_1e5_m_per_s": null, "resistivity_times_mean_free_path_1e-16_ohm_m2": null}, "ground_state": {"method": "r²SCAN+rVV10", "program": "dft", "energy_above_hull_meV_per_atom": 48, "magnetic_order": "none"}, "notes_on_the_results": {"notes": ["The sums over the Fermi surface are at 300 K, without spin–orbit coupling. The plasma frequency is Drude's, unscreened. All electrons are taken to have one mean free path λ, which isn't calculated. Correlations that make electrons heavier are left out. The figures below failed a check, so they are only a guide, and aren't given as values.", "The plasma frequency is 3.59 eV along [101], 0.39 at 17° from [10−1] and 0.33 along b, with a root mean square of 2.09. The root-mean-square velocity is 5.50 × 10⁵ m/s. On their own k-mesh, these sums have 0.16 states per eV and atom at the Fermi level.", "The resistivity times λ is 23.1 × 10⁻¹⁶ Ω m² along [101], 1100 at 17° from [10−1] and 1600 along b, with a harmonic mean of 66.9. A product of over 999 isn't given as a value, since it is only rough, and the k-mesh's noise can make it far too low.", "The figures for the poorest direction aren't settled, since a plasma frequency differs by 0.14 eV between the two densest k-meshes that were used.", "These figures fail our check of the slopes at some points, where the interpolated ones are about 7% too shallow.", "The remaining notes are on the crystal's structure and ground state.", "The ground state's bands, in r²SCAN+rVV10, touch or overlap only slightly, and that functional can close a real gap."]}, "run_times": {"this_property": ["r²SCAN+rVV10 single point with band energies, 16 runs (12 atoms, 128 k-points): from 11 s (bands at 320 k-points) to 1.9 min (bands at 1,931 k-points) on 16 vCPUs, summing to 9.3 min.", "BoltzTraP2, band interpolation and Boltzmann transport, 4 runs (12 atoms, 2 bands): from 3 s (70 irreducible k-points) to 6 s (1,269 irreducible k-points) on 4 vCPUs (AMD EPYC), summing to 15 s.", "BoltzTraP2, band interpolation and Boltzmann transport, 2 runs (12 atoms, 2 bands): 23 s (3,430 irreducible k-points) and 4.2 min (9,653 irreducible k-points) on 32 vCPUs (AMD EPYC).", "Together these used 4.9 vCPU-hours."]}}